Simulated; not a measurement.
{"formula": "Pt2Ge3", "space_group": "Pnma", "property": "Seebeck coefficient against doping and temperature", "of": {"carriers": "electrons"}, "method": {"name": "Boltzmann equation at a constant relaxation time, on r²SCAN's bands with spin–orbit coupling", "program": "Our DFT code and BoltzTraP2 26.3.1", "known_error": "In our tests on six undoped semimetals at 300 K, it had the wrong sign in four, and missed the measured coefficients by 9 to 177 μV/K. In later tests with our DFT code on ScAs and WSi₂, whose bands overlap by over 1 eV, it had the right signs, and missed their small coefficients by up to 7 μV/K. Our only test on a doped crystal whose bands overlap by over 0.1 eV in r²SCAN was Cu₃SbSe₄, which is really a semiconductor, and there it missed measured coefficients by up to 340 μV/K. Our checks add no k-points between the lines that a note describes, so a value can occasionally be off by several times what they show, above all where many bands cross near an edge, as in a supercell."}, "notes": ["Each mass is that of one parabolic band with as many electrons and the same conductivity or Seebeck coefficient. Those are of the electrons alone, and count the undoped crystal's own among them.", "The values without an axis are for grains of all orientations side by side.", "While one sign of carrier conducts, the coefficient depends on how the relaxation time changes with energy, and not on its length. The second set of values has scattering in proportion to the density of states, which in doped crystals missed measurements by more, nearly always falling short, and sometimes had the wrong sign. Among undoped semimetals it had the measured sign in CoSi, NbP, NbAs, TaAs and ScAs, but on r²SCAN's bands not in Fe₂VAl.", "Doping only moves the Fermi level in the static crystal's bands, which is crude at 10²¹ per cm³. Phonon drag and polarons are left out, and whether the crystal can be so doped or so heated isn't calculated."], "caution": "Some of these results are doubtful; see the notes after them.", "structure": {"cell": {"a": 16.414, "b": 3.452, "c": 6.212}, "sites": [["Pt", "4c", 0.0067, 0.25, 0.1964], ["Pt", "4c", 0.3295, 0.25, 0.2077], ["Ge", "4c", 0.0707, 0.25, 0.5621], ["Ge", "4c", 0.2682, 0.25, 0.8401], ["Ge", "4c", 0.3883, 0.25, 0.5885]], "relaxed_in": "r²SCAN", "starting_structure": "a calculated one from the Materials Project"}, "values": {"net_doping_per_cm3": [1e+18, 1e+19, 1e+20, 1e+21], "seebeck_coefficient_microvolt_per_K": {"300 K": [-3, -3, -3, -3], "600 K": [-5, -5, -5, -4], "900 K": [-5, -5, -5, -4]}, "seebeck_coefficient_with_scattering_by_density_of_states_microvolt_per_K": {"300 K": [-11, -11, -11, -5], "600 K": [-15, -15, -15, -9], "900 K": [-18, -18, -17, -10]}, "seebeck_coefficient_by_axis_microvolt_per_K": {"a": {"300 K": [9, 9, 8, 1], "600 K": [14, 14, 13, 6], "900 K": [17, 17, 16, 8]}, "b": {"300 K": [-5, -5, -5, -5], "600 K": [-8, -8, -8, -8], "900 K": [-10, -10, -10, -9]}, "c": {"300 K": [-2, -2, -2, -2], "600 K": [-3, -3, -3, 0], "900 K": [-1, -1, -1, 3]}}, "conductivity_over_relaxation_time_1e18_per_ohm_m_s": {"300 K": [270, 270, 270, 280], "600 K": [270, 270, 280, 280], "900 K": [280, 280, 280, 280]}, "conductivity_over_relaxation_time_by_axis_1e18_per_ohm_m_s": {"a": {"300 K": [65, 65, 64, 61], "600 K": [66, 66, 66, 63], "900 K": [68, 68, 68, 65]}, "b": {"300 K": [460, 460, 460, 490], "600 K": [460, 460, 470, 490], "900 K": [470, 470, 470, 490]}, "c": {"300 K": [290, 290, 290, 300], "600 K": [290, 290, 290, 300], "900 K": [290, 290, 290, 290]}}, "undoped_seebeck_coefficient_microvolt_per_K": {"300 K": -3, "600 K": -5, "900 K": -5}, "undoped_seebeck_coefficient_with_scattering_by_density_of_states_microvolt_per_K": {"300 K": -11, "600 K": -15, "900 K": -18}, "undoped_seebeck_coefficient_by_axis_microvolt_per_K": {"a": {"300 K": 9, "600 K": 14, "900 K": 17}, "b": {"300 K": -5, "600 K": -8, "900 K": -10}, "c": {"300 K": -2, "600 K": -3, "900 K": -1}}, "undoped_conductivity_over_relaxation_time_1e18_per_ohm_m_s": {"300 K": 270, "600 K": 270, "900 K": 280}, "undoped_conductivity_over_relaxation_time_by_axis_1e18_per_ohm_m_s": {"a": {"300 K": 65, "600 K": 66, "900 K": 68}, "b": {"300 K": 460, "600 K": 460, "900 K": 470}, "c": {"300 K": 290, "600 K": 290, "900 K": 290}}, "undoped_carriers_of_each_sign_per_cm3": {"300 K": 5e+21, "600 K": 5e+21, "900 K": 5.1e+21}, "fermi_level_above_the_conduction_band_bottom_eV": {"300 K": [1.13, 1.13, 1.14, 1.21], "600 K": [1.13, 1.13, 1.14, 1.21], "900 K": [1.14, 1.14, 1.14, 1.21]}, "conductivity_mass_in_electron_masses": {"300 K": [0.71, 0.71, 0.71, 0.73], "600 K": [0.72, 0.72, 0.72, 0.74], "900 K": [0.73, 0.73, 0.73, 0.76]}, "seebeck_mass_in_electron_masses": {"300 K": [0.8, 0.8, 0.79, 0.6], "600 K": [0.7, 0.7, 0.69, 0.51], "900 K": [0.6, 0.6, 0.59, 0.44]}, "highest_power_factor_over_relaxation_time_1e10_W_per_m_K2_s": {"300 K": 0.37, "600 K": 0.61, "900 K": null}, "doping_at_that_power_factor_per_cm3": {"300 K": 7e+20, "600 K": 4e+20, "900 K": null}, "seebeck_coefficient_at_that_power_factor_microvolt_per_K": {"300 K": -4, "600 K": -5, "900 K": null}, "overlap_of_these_bands_eV": 2.62}, "ground_state": {"method": "r²SCAN", "program": "our DFT code", "energy_above_hull_meV_per_atom": 0, "magnetic_order": "none"}, "notes_on_the_results": {"notes": ["The undoped crystal's own electrons and holes change the coefficient by 10 μV/K or more up to 10²¹ per cm³ at 300 K, up to 10²¹ at 600 K and up to 10²¹ at 900 K, and the second set's often at heavier doping and lower temperature too. Those values hang on the overlap, and on giving electrons and holes the same relaxation time.", "The bands have an overlap of 2.62 eV, against an overlap of 2.62 eV without spin–orbit coupling. A narrow gap or an overlap can change much with the method, and these results with it.", "The sums count the calculated bands' states within 1.2 eV of the band edges, with BoltzTraP2's limit on the Fermi function's argument (fd._FD_XMAX) set to 60. For the second set, our script finds the mean squared velocity at each energy in bins of 0.005 meV, on up to eight randomly shifted k-meshes.", "BoltzTraP2 interpolated the bands from 2,269 k-points that symmetry leaves distinct, and misses further points in and around the overlap by about 4 meV. The crystal's lattice planes lie up to 16.4 Å apart, so each k-point near a band edge was put on a line of 16 across the zone, at right angles to those planes. As a check, the sums were repeated with lines of half as many, and with a Fourier series that is smoother from one line to the next, and on a coarser mesh of the interpolated bands, each time with other random shifts. That changes the given tables of Seebeck coefficients and conductivities by 3% or less, with a coefficient's size taken as at least 86 μV/K and at most 500. Any that it changes by over 5%, or doesn't give, is null, as is an axis's coefficient wherever its conductivity is. So is any mass or power factor that rests on one, or itself changes by over 10%, or whose best doping isn't settled.", "If the real crystal has a gap, even HSE06 may leave it too narrow or closed, since the structure was relaxed without one, which can move the bonds that set it.", "The undoped values hang on the overlap, and the coefficient above all on the assumption that electrons and holes have the same relaxation time.", "The highest power factor is sought among the dopings of 10¹⁷ to 10²¹ per cm³ that give the coefficient the carriers' own sign, and leave the Fermi level within 0.5 eV of the overlap. At 300 and 600 K its coefficient is under 100 μV/K in size, so the carriers' own conduction of heat would leave a poor thermoelectric.", "The remaining notes are on the crystal's structure and ground state.", "An estimate puts this formula's other structure higher. It rests on a stored DFT result in ABINIT's r²SCAN, shifted by a fit to the scale of our DFT code's r²SCAN. Only the shift depends on a structure that a learned potential relaxed."]}, "run_times": {"this_property": ["Our DFT code, r²SCAN+SOC single point with band energies, 20 runs (20 atoms, 160 k-points): from 87 s (bands at 30 k-points) to 8.1 min (bands at 124 k-points) on 16 vCPUs, summing to 78 min.", "BoltzTraP2, band interpolation and Boltzmann transport, 4 runs (20 atoms, 28 bands): from 65 s (1,748 irreducible k-points) to 2.5 min (2,269 irreducible k-points) on 4 vCPUs (AMD EPYC), summing to 6.8 min.", "Together these used 21 vCPU-hours."]}}